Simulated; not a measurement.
{"formula": "Ba2Co(AsO4)2", "space_group": "P-1", "property": "magnetic ordering temperature, exchange couplings and magnons", "method": {"name": "r²SCAN+U (U = 2.3 eV on Co) fit to collinear orders' energies, with a classical Monte Carlo", "program": "The DFT code and UppASD 6.0.2", "known_error": "On oxides and fluorides with a U it was mostly too low, and came within a quarter of the measured ordering temperature for 7 of 9 in our first test but only 1 of 11 in a second, where it gave 0.1 to 2 times the measured one, and it was far too high for a ferromagnetic iodide."}, "notes": ["The couplings are from the energies of collinear orders, with the relaxed crystal held. 14 runs were made, in cells of up to 26 atoms. The k-meshes have 24 to 36 points.", "The Curie–Weiss temperature is much rougher than an ordering temperature, and can have the wrong sign where couplings compete.", "A coupling's neighbours are the number of such pairs that an atom of its first site has, on average.", "With the same couplings, quantum spins S would have mean-field and Curie–Weiss temperatures (S + 1)/S times as large as these classical ones.", "With a U the couplings and magnons may still be too strong. Classical spins order too low, which can hide that in the temperature.", "The remaining notes are on the crystal's structure and ground state.", "In our tests on oxides, the gap in r²SCAN with a U missed measured ones by 0.5 eV on average, and was about as often too wide as too narrow.", "r²SCAN+U can choose the wrong magnetic order, or give one to a crystal that really has none."], "caution": "Some of these results are doubtful; see the notes after them.", "values": {"neel_temperature_K": 0.42, "mean_field_temperature_K": 2.2, "curie_weiss_temperature_K": -2.1, "model_keeps_the_order": true, "magnon_bandwidth_meV": 0.39, "fastest_magnon_speed_km_per_s": 0.27, "mean_spins_with_what_they_induce_μB": {"Co": 3.0}, "chief_couplings": [{"pair": "Co–Co", "distance_Å": 4.86, "neighbours": 2, "spins": "opposed", "J_meV": -0.27}, {"pair": "Co–Co", "distance_Å": 5.6, "neighbours": 2, "spins": "parallel", "J_meV": 0.01}, {"pair": "Co–Co", "distance_Å": 6.95, "neighbours": 2, "spins": "opposed", "J_meV": -0.01}]}, "structure": {"cell": {"a": 4.861, "b": 5.601, "c": 7.959, "alpha": 92.07, "beta": 85.92, "gamma": 82.98}, "sites": [["Ba", "2i", 0.2026, 0.3933, 0.7264], ["Co", "1a", 0, 0, 0], ["As", "2i", 0.3593, 0.1503, 0.2229], ["O", "2i", 0.2038, 0.2891, 0.0597], ["O", "2i", 0.2548, 0.8726, 0.2163], ["O", "2i", 0.2625, 0.3307, 0.3955], ["O", "2i", 0.2888, 0.8769, 0.8018]], "relaxed_in": "r²SCAN+U (U = 2.3 eV on Co)", "starting_structure": "a calculated one from the Open Quantum Materials Database"}, "ground_state": {"method": "r²SCAN+U", "program": "dft", "energy_above_hull_meV_per_atom": 37, "magnetic_order": "antiferromagnetic"}, "notes_on_the_results": {"notes": ["They are fitted to E = −Σ J e·e over pairs of unit vectors, so a positive J favours parallel spins. There are 5 couplings, out to 9.0 Å, which take in those of longer bonds. Of the couplings, 2 are too small to tell from none, and taken as none. The fit has no separate term for one bond within that reach. The fit misses the energies by 0.00 meV per spin, where those energies span 0.56 meV per spin.", "All of one atom's couplings add up to: Co +0.57 meV. In such a sum each counts as positive where it favours this order. In the model, parallel spins lie 0.56 meV per spin above this order, with the structure held.", "In the model this order is stable against every small turn, so no spiral, canting or other order lies lower.", "In one direction its order has next to no stiffness, since its layers or chains are hardly coupled or since couplings cancel, and a lone layer or chain of such spins never quite orders. So the Monte Carlo's figure is only an estimate: the temperature at which the order spreads across the finite sample that was simulated, or across one of its layers. Whether and where the real crystal orders would depend on its anisotropy and on quantum fluctuations, which are left out.", "The magnons are from linear spin-wave theory without anisotropy. The long waves' speed in the slowest direction couldn't be settled.", "The remaining notes are on the crystal's structure and ground state.", "The crystal's relaxation moved far from the starting structure."]}, "run_times": {"this_property": ["r²SCAN+U single point, 14 runs (26 atoms, spin-polarised): from 12 s (24 k-points) to 24 s (36 k-points) on 16 vCPUs (AMD EPYC), summing to 4.0 min.", "UppASD, classical Heisenberg Monte Carlo temperature scan with the model's ground state and spin waves (2 spins and 6 couplings per cell, supercells of some thousands of spins): 31 s on 16 vCPUs (AMD EPYC).", "Together these used 73 vCPU-minutes."]}}